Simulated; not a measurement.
{"formula": "LiCm2HO3", "space_group": "Immm", "property": "refractive index and optical absorption", "method": {"name": "r²SCAN by independent particles, moved to HSE06's gap, without excitons, local fields, phonons or spin–orbit coupling", "program": "dft", "known_error": "We have no test on magnets, and in our tests on 54 other crystals with direct gaps over 1.2 eV, it missed the refractive index measured below the gap by 3% on average."}, "notes": ["In a magnet one shift for all transitions is crude, and those within an ion's own shell, which colour many such crystals, are missing. If p, d or f levels of Cm form a band edge, spin–orbit coupling mixes them, which can brighten a weak or forbidden transition, though not one that parity forbids. r²SCAN misplaces the f levels of Cm, so the transitions from or to them are unreliable.", "Spin–orbit coupling, which is left out, narrows the band gap by an estimated 0.17 eV, and may move the onsets by as much.", "The onsets share the error of HSE06's gap. We have no test on such magnets, and in our tests on four magnetic dioxides of actinides HSE06 missed the measured gap by 0.3 eV on average.", "Coordinates of k are in the reciprocal axes of the conventional cell.", "The remaining notes are on the crystal's structure and ground state.", "Nearly all the compounds of Cm from which the hull is built are copies of like elements' compounds, so a missing competing phase is likelier than usual.", "The gap in r²SCAN is typically 20 to 30% too narrow, by our tests.", "With spin–orbit coupling a gap in r²SCAN is usually too narrow, so it needn't be nearer the real one than the gap without.", "r²SCAN can choose the wrong magnetic order, or give one to a crystal that really has none."], "structure": {"cell": {"a": 3.463, "b": 3.664, "c": 12.486}, "sites": [["Li", "2a", 0, 0, 0], ["Cm", "4i", 0, 0, 0.3641], ["O", "2d", 0.5, 0, 0.5], ["O", "4i", 0, 0, 0.1764], ["H", "2b", 0, 0.5, 0.5]], "relaxed_in": "r²SCAN", "starting_structure": "a calculated one, made by putting other elements into a structure from the Materials Project or the Crystallography Open Database, with its cell estimated from like compounds, by learned potentials and a fit to DFT's volumes"}, "values": {"refractive_index_at_long_wavelengths": 2.26, "electronic_permittivity": 5.1, "refractive_index_at_589_nm": 2.32, "refractive_index_at_589_nm_by_polarisation": {"along a": 2.31, "along b": 2.27, "along c": 2.38}, "birefringence_at_long_wavelengths": 0.103, "birefringence_at_589_nm": 0.115, "abbe_number": 27, "onset_of_direct_absorption_at_1_per_μm_eV": 4.09, "onset_above_band_gap_eV": 0.92, "onset_of_direct_absorption_at_10_per_μm_eV": 4.65, "direct_absorption_at_589_nm_per_μm": 0, "efficiency_of_an_ideal_solar_cell_0.5_μm_thick_by_direct_absorption_percent": 0.0}, "ground_state": {"method": "r²SCAN", "program": "dft", "energy_above_hull_meV_per_atom": 9, "magnetic_order": "antiferromagnetic"}, "notes_on_the_results": {"notes": ["Every transition is moved up by 1.19 eV, which makes the least direct gap 4.07 eV, as in HSE06. The band gap in HSE06 is 3.17 eV, and without phonons nothing is absorbed between the two.", "The transition across r²SCAN's least direct gap, at a point near k = (0, 0, 0.6), is weak: its Kane energy 2|p|²/m is 0.69 eV, as a mean over polarisations (2.1 along a, 0.00 along b and 0.00 along c). The first transition at that point whose mean Kane energy is 1 eV or more lies 1.84 eV higher.", "The polarisations' onsets lie close together: their spread, from where one reaches 1 per μm to where all do, is 0.07 eV.", "Up to 11 eV, the mean ε₂, smoothed by 0.1 eV, has peaks of 4.7 at 5.3 eV, 6.8 at 7.4 eV and 6.3 at 8.9 eV.", "Sunlight (AM1.5G) offers 1.1 mA/cm² above the band gap of 3.17 eV, of which a film 500 nm thick on a mirror, with no reflection at its front, absorbs 0.0 by direct transitions. With only the radiative loss of a perfect absorber with that gap, a film's efficiency would be 0.0%. With so indirect a gap a real film also absorbs with a phonon's help, as silicon does, and could be far more efficient."]}, "run_times": {"this_property": ["HSE06 single point with band energies (7 atoms, 128 k-points, bands at 3 k-points, spin-polarised): 92 s on 16 vCPUs (Intel Xeon).", "r²SCAN single point with independent-particle optics, 2 runs (7 atoms, 480 k-points, spin-polarised): 55 s (1 k-point for the optics, 36 empty bands) and 7.5 min (44 empty bands, k·p interpolation between the k-points) on 4 vCPUs (Intel Xeon).", "Together these used 58 vCPU-minutes."]}}